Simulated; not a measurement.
{"formula": "C12H7Cl4NO2S", "space_group": "P-1", "property": "relaxed structure and formation energy", "method": {"name": "r²SCAN+rVV10", "program": "dft", "known_error": "On molecular and organic crystals with hydrogen in our tests, none with a Hubbard U, it put 14 formation energies 0.1 eV per atom below their measured enthalpies, and made volumes 5% too small, on average. Its competing phases and elements may have used any of our builds. Put on one zero, their energies agreed within 0.13 meV per atom in nine of ten, but about one magnetic run in fifty ended in another state."}, "notes": ["The hull is built from a list of measured and predicted phases of these elements, in the same method. Most of those were relaxed by a learned potential and then loosely by DFT, which in a few left the potential's cell as it was.", "The formation energy leaves out zero-point energy, which matters with so much hydrogen, and in our tests those of compounds rich in N–H bonds lay 0.06 to 0.19 eV per atom below their measured enthalpies.", "The cohesive energy is relative to free atoms, and not to free molecules.", "An organic compound can lie far above the hull and still keep, since its bonds change only over high barriers.", "The groups are judged by their atoms' distances, and leave out bonds to metals.", "A label such as C1 counts that element's sites, in the structure's order.", "The formation energy is relative to graphite, H₂ molecules, O₂ molecules, N₂ molecules, orthorhombic S₈ and Cl₂ molecules.", "Our list of phases has no other structure of this formula, so none was compared.", "In a crystal of molecules, the gap in r²SCAN+rVV10 was typically 35 to 45% narrower than by G₀W₀ in our tests."], "structure": {"cell": {"a": 8.076, "b": 8.119, "c": 11.599, "alpha": 80.57, "beta": 74.24, "gamma": 77.26}, "sites": [["C", "2i", 0.0482, 0.0982, 0.2107], ["C", "2i", 0.0601, 0.1153, 0.8577], ["C", "2i", 0.0889, 0.9683, 0.8031], ["C", "2i", 0.1104, 0.7999, 0.1033], ["C", "2i", 0.2177, 0.0127, 0.1703], ["C", "2i", 0.239, 0.5026, 0.5297], ["C", "2i", 0.2508, 0.8631, 0.1168], ["C", "2i", 0.246, 0.3841, 0.4532], ["C", "2i", 0.3124, 0.6464, 0.4828], ["C", "2i", 0.3234, 0.4116, 0.331], ["C", "2i", 0.3936, 0.673, 0.3616], ["C", "2i", 0.3984, 0.5551, 0.285], ["H", "2i", 0.0223, 0.2137, 0.2529], ["H", "2i", 0.1688, 0.1635, 0.8687], ["H", "2i", 0.3081, 0.7366, 0.5433], ["H", "2i", 0.3276, 0.0608, 0.1794], ["H", "2i", 0.3244, 0.3216, 0.2713], ["H", "2i", 0.4549, 0.7828, 0.3273], ["H", "2i", 0.4794, 0.4761, 0.1148], ["O", "2i", 0.4283, 0.1425, 0.8898], ["O", "2i", 0.4803, 0.287, 0.0448], ["N", "2i", 0.4786, 0.5734, 0.161], ["S", "2i", 0.4704, 0.7566, 0.0771], ["Cl", "2i", 0.1408, 0.613, 0.041], ["Cl", "2i", 0.1425, 0.4728, 0.6817], ["Cl", "2i", 0.1582, 0.2027, 0.5069], ["Cl", "2i", 0.302, 0.8676, 0.7493]], "relaxed_in": "r²SCAN+rVV10", "before_relaxation": {"source": "a measured one from the Crystallography Open Database", "space_group": "P-1", "cell": {"a": 8.15, "b": 8.263, "c": 11.887, "alpha": 81.86, "beta": 72.73, "gamma": 78.21}, "sites": [["C", "2i", 0.0473, 0.0924, 0.2108], ["C", "2i", 0.0613, 0.1163, 0.856], ["C", "2i", 0.0895, 0.9733, 0.8032], ["C", "2i", 0.1074, 0.7982, 0.1056], ["C", "2i", 0.2136, 0.0071, 0.1715], ["C", "2i", 0.2429, 0.5027, 0.5245], ["C", "2i", 0.2467, 0.8593, 0.1197], ["C", "2i", 0.2503, 0.3869, 0.4484], ["C", "2i", 0.31, 0.646, 0.4785], ["C", "2i", 0.3221, 0.4144, 0.3289], ["C", "2i", 0.3868, 0.6734, 0.3589], ["C", "2i", 0.3911, 0.5584, 0.2834], ["H", "2i", 0.0262, 0.1911, 0.2458], ["H", "2i", 0.1543, 0.1561, 0.8662], ["H", "2i", 0.3034, 0.7251, 0.5288], ["H", "2i", 0.3063, 0.0493, 0.1798], ["H", "2i", 0.3248, 0.3369, 0.2785], ["H", "2i", 0.4355, 0.7685, 0.3291], ["H", "2i", 0.478, 0.5, 0.118], ["O", "2i", 0.4359, 0.1478, 0.8871], ["O", "2i", 0.4843, 0.2889, 0.0396], ["N", "2i", 0.4667, 0.5772, 0.1596], ["S", "2i", 0.4647, 0.7539, 0.0798], ["Cl", "2i", 0.1367, 0.6147, 0.0431], ["Cl", "2i", 0.15, 0.4734, 0.6747], ["Cl", "2i", 0.1679, 0.2053, 0.5022], ["Cl", "2i", 0.3009, 0.8714, 0.7499]]}}, "values": {"formation_energy_eV_per_atom": -0.169, "energy_above_hull_meV_per_atom": 284, "cohesive_energy_eV_per_atom": 4.9, "band_gap_eV": 3.23, "gap_is_direct": false, "least_direct_gap_eV": 3.27, "density_g_per_cm3": 1.74, "volume_Å3_per_atom": 13.14, "magnetic_order": "none", "covalent_groups_of_non_metals_per_formula_unit": {"C12H7Cl4NO2S": 1}, "dimensions_of_bonding": 0, "is_polar": false, "nearest_neighbours_Å": {"H–N": 1.02, "C–H": 1.08, "C–C": 1.38, "O–S": 1.43, "C–Cl": 1.72}, "neighbours": {"C1, C2, C5, C9, C10 and C11": "1 H at 1.08 Å and 2 C at 1.38 to 1.40 Å (C–C–C 119 to 121°)", "C3, C4, C6 and C8": "2 C at 1.39 to 1.40 Å (119 to 122° apart) and 1 Cl at 1.72 to 1.73 Å", "C7": "2 C at 1.39 and 1.40 Å (119° apart) and 1 S at 1.77 Å", "C12": "2 C at 1.39 and 1.40 Å and 1 N at 1.41 Å", "H1, H2, H3, H4, H5 and H6": "1 C at 1.08 Å", "H7": "1 N at 1.02 Å, facing 1 O at 1.85 Å (N–H···O 175°)", "O1 and O2": "1 S at 1.43 to 1.44 Å", "N": "1 H at 1.02 Å, 1 C at 1.41 Å and 1 S at 1.64 Å (C–N–S 123°)", "S": "2 O at 1.43 and 1.44 Å (118° apart), 1 N at 1.64 Å and 1 C at 1.77 Å", "Cl1, Cl2, Cl3 and Cl4": "1 C at 1.72 to 1.73 Å"}, "lowest_mixture_of_other_formulas": [{"formula": "NH4(HCl)3Cl", "space_group": "R3c", "share_of_atoms": 0.444, "formation_energy_eV_per_atom": -0.674, "structure_is_by_analogy": true}, {"formula": "C", "share_of_atoms": 0.407}, {"formula": "CO2", "space_group": "Pa-3", "share_of_atoms": 0.111, "formation_energy_eV_per_atom": -1.384, "structure_is_from": "the Materials Project"}, {"formula": "S", "share_of_atoms": 0.037}], "energy_above_that_mixture_meV_per_atom": 284}, "measured": ["Measured at an unlisted temperature: a = 8.150 Å, b = 8.263 Å, c = 11.887 Å, α = 81.86°, β = 72.73° and γ = 78.21° (Gowda et al., Acta Crystallographica E, 2009; COD 2222598). The relaxed volume is 4.8% smaller. In the measured cell, the relaxed fractional coordinates put every atom but H within 0.11 Å of its measured place, and every H within 0.23 Å. A measured place of H is often rough, above all where it was found with X-rays, which hardly see H and put it too near the atom that it is bonded to."], "notes_on_the_results": {"notes": ["DFT reaches this structure both by itself and after a learned potential has taken the relaxation's first steps. No distortion of lower symmetry was looked for, except any that an order of spins or orbitals brings, so the crystal may be unstable against one.", "The strongest bonds, judged by their lengths, form separate C₁₂H₇O₂NSCl₄ groups, and the shortest contact between those is H–O at 1.85 Å. Between atoms other than H it is O–N at 2.87 Å.", "No moments survive from a start with parallel spins.", "The band gap is indirect, from the zone-boundary point k = (0.5, 0, 0.5) to the zone-boundary point k = (0, 0, 0.5). The least direct gap lies at a point near k = (0, 0, 0.33). Here k is in the reciprocal axes of the conventional cell."]}, "run_times": {"relaxation_and_ground_state": ["The learned potential PET-MAD, first guess at the structure, which DFT may not use (54 atoms): 34 s on 4 vCPUs (AMD EPYC).", "r²SCAN+rVV10 single point, 2 runs (54 atoms, 18 k-points, spin-polarised): 17 to 18 s each on 16 vCPUs (AMD EPYC).", "r²SCAN+rVV10 relaxation, 4 runs (54 atoms): from 21 s (12 k-points, 9 steps) to 46 s (18 k-points, 14 steps) on 16 vCPUs, summing to 2.0 min.", "r²SCAN+rVV10 single point with band energies, 2 runs (54 atoms, 18 k-points): 24 s (bands at 45 k-points) and 46 s (bands at 95 k-points) on 16 vCPUs (AMD EPYC).", "Together these used 63 vCPU-minutes."]}}